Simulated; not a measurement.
{"material": "amorphous Ge₄₉Si₈Te₂₉Se₁₄", "family": "selector and phase-change alloys", "design": {"base": "Ge", "second": "Si", "second_percent": 8, "third": "Te", "third_percent": 29, "fourth": "Se", "fourth_percent": 14}, "nominal_atomic_percent": {"Ge": 49.0, "Se": 14.0, "Si": 8.0, "Te": 29.0}, "method": "One cell of this glass, which learned potentials quenched from the melt and DFT then relaxed. One cell's values scatter about the glass's. The melts were cooled under a load, which was chosen to bring six trial glasses near their measured densities. So fast a quench leaves more disorder than a real glass has, and the composition may really crystallise or unmix. VASP then calculated the cells in r²SCAN+rVV10 at one k-point, without spin. A cell counts as relaxed if no force is over 0.15 eV/Å. A learned potential proposes how the ions follow a strain or a field, and directions in which it slides are pinned. That can leave one cell's modulus a fifth too high. The moduli are Voigt's averages, an upper bound. Neighbours are counted within 0.4 Å of the sum of their covalent radii but not across four-membered rings, and their means are over the atoms. The mean bond length averages each kind of bond's median. The formation energy is from the elements' crystals and molecules, whose runs had their own cutoff and k-meshes, with no correction. The electrons' responses are plain r²SCAN's. The spectrum is of independent electrons on a finer mesh, with the empty bands raised by HSE06's shift. Tauc's line is fitted where α is 100,000 to 400,000 per cm. The index is at 1550 nm, from that spectrum alone. The index leaves out the defects' absorption, below the Tauc gap or under 0.25 eV in r²SCAN. A nearly gapless cell's index can be a fifth from the others'.", "check_against_measurements": {"summary": "Against measurements on chalcogenide films and glasses, this method's mean error, and its root-mean-square error in a change, were: density 3% low and 4% (32 cases, and 1 with no value); Young's modulus 14% low and 20% (32 cases); index 7% high and 11% (18 cases); dielectric constant κ 4% high and 24% (8 cases, and 2 with no value); Tauc gap 22% low and 29% (27 cases). Over amorphous materials of all sorts, they were 1% high and 2% for 50 bond lengths, and 1% high and 13% for 53 coordination numbers. Between like materials the Tauc gap did no better than predicting no change. There were too few cases to judge dielectric constant κ. No formation energy or thermal conductivity was compared.", "properties": {"density": {"bar": "met", "least_change_taken_as_resolved": "10%"}, "Young's modulus": {"bar": "missed, with an error in a change of 20%, against a bar of 13% and 44% for predicting no change", "least_change_taken_as_resolved": "22%"}, "refractive index": {"bar": "missed, with an error in a change of 11%, against a bar of 3.5% and 22% for predicting no change", "least_change_taken_as_resolved": "13%"}, "mean bond length": {"bar": "missed, with an error in a change of 2.7% among films, against a bar of 2% and 22% for predicting no change", "least_change_taken_as_resolved": "4%"}, "mean coordination number": {"bar": "missed, with an error in a change of 13% (15% among films), against a bar of 10% and 69% for predicting no change", "least_change_taken_as_resolved": "17%"}}, "failed": {"Tauc gap, between like materials": "an error in a change of 29%, against a bar of 9% and 24% for predicting no change"}}, "atoms_in_the_cell": {"Ge": 49, "Se": 14, "Si": 8, "Te": 29}, "density_g_per_cm3": 5.109, "youngs_modulus_gpa": 37.426, "mean_coordination": 3.16, "mean_bond_length_angstrom": 2.557, "formation_energy_ev_per_atom": 0.014, "bulk_modulus_gpa": 26.305, "shear_modulus_gpa": 14.818, "failures": [], "structure_from_the_learned_potential": {"cubic_cell_side_angstrom": 14.114, "positions_angstrom": {"Ge": [[9.596, 6.797, 6.059], [6.473, 10.436, 5.212], [1.126, 8.962, 4.112], [2.535, 11.892, 9.494], [12.826, 1.816, 3.525], [4.656, 9.885, 6.795], [2.358, 0.188, 9.66], [1.729, 7.95, 1.887], [12.782, 3.495, 1.518], [7.407, 12.688, 5.857], [0.5, 7.904, 7.743], [11.534, 8.281, 5.368], [4.03, 3.511, 1.198], [0.398, 5.06, 0.502], [4.034, 2.389, 7.486], [8.588, 11.522, 1.552], [8.09, 4.632, 13.281], [7.363, 0.722, 4.489], [7.59, 2.746, 6.027], [8.455, 6.911, 12.376], [12.158, 1.658, 14.027], [4.889, 7.421, 7.108], [9.111, 4.516, 5.115], [0.337, 0.526, 11.028], [13.556, 2.629, 12.123], [4.99, 1.138, 3.594], [3.855, 4.522, 8.825], [12.071, 1.525, 8.583], [9.77, 10.247, 11.754], [7.275, 1.199, 0.789], [2.691, 8.534, 13.766], [4.826, 11.291, 8.825], [1.068, 7.786, 12.05], [5.614, 6.246, 9.177], [11.407, 9.498, 3.049], [0.163, 5.402, 11.895], [6.408, 13.088, 8.12], [10.862, 13.98, 12.511], [9.926, 2.858, 13.108], [2.588, 10.411, 5.562], [7.939, 6.78, 9.833], [7.759, 8.269, 5.225], [6.793, 8.278, 13.602], [1.06, 14.018, 5.669], [4.634, 7.292, 13.037], [4.368, 4.825, 13.123], [7.393, 9.31, 1.681], [11.338, 7.669, 9.647], [10.577, 1.331, 6.588]], "Se": [[3.203, 10.775, 13.178], [2.711, 12.94, 2.157], [6.754, 13.03, 1.441], [0.781, 13.104, 12.789], [9.768, 5.954, 8.4], [5.951, 6.716, 5.092], [1.284, 1.927, 3.923], [13.275, 14.098, 1.651], [8.743, 7.926, 3.041], [2.503, 8.391, 10.084], [8.525, 0.873, 12.731], [4.393, 13.618, 5.44], [10.326, 8.145, 13.046], [6.254, 3.981, 11.876]], "Si": [[5.704, 1.187, 8.696], [5.963, 9.756, 10.254], [4.637, 7.839, 10.703], [1.334, 0.662, 1.978], [1.947, 1.211, 7.531], [1.532, 11.263, 11.651], [2.595, 12.582, 4.431], [9.007, 4.067, 2.766]], "Te": [[13.592, 9.793, 11.563], [9.665, 12.126, 7.011], [12.746, 13.319, 9.54], [8.639, 12.932, 9.509], [2.648, 5.988, 6.991], [11.524, 3.718, 5.684], [13.372, 5.993, 9.186], [5.039, 3.386, 5.286], [7.68, 2.761, 8.643], [2.034, 2.053, 0.023], [13.455, 7.523, 0.954], [12.507, 13.84, 5.495], [2.527, 4.209, 11.185], [2.319, 5.382, 2.392], [0.969, 11.447, 7.412], [13.713, 10.908, 3.498], [7.96, 9.172, 8.82], [5.222, 10.017, 2.933], [6.968, 4.958, 1.564], [0.194, 2.929, 7.99], [10.874, 5.259, 1.61], [11.987, 9.407, 7.698], [10.03, 11.782, 3.69], [11.266, 3.099, 10.691], [4.56, 0.916, 10.919], [9.34, 1.487, 2.682], [13.808, 6.919, 5.145], [7.021, 10.653, 12.412], [10.638, 11.677, 13.977]]}}, "structure_relaxed_by_dft": {"cubic_cell_side_angstrom": 14.081, "positions_angstrom": {"Ge": [[9.576, 6.803, 6.019], [6.389, 10.456, 5.111], [1.162, 8.888, 4.108], [2.543, 11.86, 9.498], [12.623, 1.816, 3.58], [4.615, 9.861, 6.743], [2.321, 0.182, 9.684], [1.889, 7.929, 1.904], [12.819, 3.524, 1.645], [7.359, 12.693, 5.773], [0.458, 7.887, 7.656], [11.537, 8.22, 5.245], [4.118, 3.44, 1.24], [0.504, 5.015, 0.558], [3.99, 2.404, 7.538], [8.565, 11.496, 1.553], [8.094, 4.64, 13.182], [7.27, 0.822, 4.417], [7.433, 2.816, 5.972], [8.494, 6.9, 12.255], [12.207, 1.756, 14.018], [4.856, 7.414, 7.06], [9.003, 4.543, 5.091], [0.305, 0.481, 11.072], [13.575, 2.64, 12.066], [4.838, 1.154, 3.535], [3.816, 4.539, 8.861], [11.983, 1.422, 8.544], [9.837, 10.259, 11.676], [7.225, 1.2, 0.755], [2.739, 8.496, 13.709], [4.807, 11.258, 8.778], [1.088, 7.753, 12.006], [5.588, 6.272, 9.153], [11.4, 9.456, 2.906], [0.035, 5.393, 12.002], [6.394, 13.05, 8.057], [10.896, 14.027, 12.474], [9.976, 2.905, 13.16], [2.491, 10.37, 5.634], [7.928, 6.785, 9.749], [7.743, 8.332, 5.196], [6.844, 8.259, 13.48], [1.002, 14.034, 5.704], [4.685, 7.204, 13.032], [4.379, 4.732, 13.062], [7.395, 9.284, 1.603], [11.299, 7.743, 9.625], [10.483, 1.186, 6.545]], "Se": [[3.37, 10.712, 13.074], [2.634, 12.914, 2.252], [6.716, 12.988, 1.435], [0.865, 13.055, 12.847], [9.777, 5.973, 8.342], [5.965, 6.719, 5.066], [1.156, 1.942, 4.017], [13.185, 14.05, 1.655], [8.739, 7.946, 3.025], [2.514, 8.378, 10.04], [8.544, 0.931, 12.682], [4.353, 13.611, 5.417], [10.387, 8.13, 12.949], [6.256, 3.892, 11.806]], "Si": [[5.677, 1.153, 8.695], [5.944, 9.754, 10.244], [4.632, 7.841, 10.71], [1.24, 0.662, 2.07], [1.901, 1.218, 7.571], [1.621, 11.253, 11.67], [2.517, 12.556, 4.523], [9.018, 4.12, 2.728]], "Te": [[13.611, 9.831, 11.576], [9.589, 11.893, 6.843], [12.717, 13.192, 9.532], [8.653, 12.852, 9.408], [2.633, 5.96, 6.961], [11.398, 3.656, 5.747], [13.317, 6.029, 9.214], [4.874, 3.392, 5.274], [7.665, 2.735, 8.569], [2.049, 2.042, 0.14], [13.539, 7.528, 1.027], [12.507, 13.599, 5.67], [2.459, 4.179, 11.182], [2.478, 5.368, 2.458], [0.908, 11.423, 7.492], [13.706, 10.812, 3.433], [7.907, 9.184, 8.752], [5.176, 9.947, 2.817], [6.978, 5.001, 1.48], [0.115, 2.905, 8.048], [10.92, 5.351, 1.669], [11.954, 9.39, 7.557], [10.066, 11.786, 3.673], [11.219, 3.037, 10.667], [4.574, 0.851, 10.94], [9.292, 1.514, 2.64], [13.793, 6.794, 5.076], [7.065, 10.704, 12.331], [10.603, 11.681, 13.97]]}}, "run_times": ["melt and quench on a learned NEP in LAMMPS, and an anneal on PET-MAD-S 1.6, 6 runs (100 atoms): 1,142 to 2,026 s each on 4 vCPUs (AMD EPYC).", "r²SCAN+rVV10 relaxation in VASP, 6 runs (100 atoms): 509 to 2,410 s each on 16 vCPUs (AMD EPYC, Intel Xeon).", "r²SCAN response to a field in VASP, 3 runs (100 atoms): 2,787 to 3,715 s each on 16 vCPUs (AMD EPYC).", "r²SCAN+rVV10 force constants in VASP, 3 runs (100 atoms): 365 to 532 s each on 16 vCPUs (AMD EPYC, Intel Xeon).", "r²SCAN+rVV10 elastic constants in VASP, 6 runs (100 atoms): 603 to 3,683 s each on 16 vCPUs (AMD EPYC, Intel Xeon).", "HSE06 levels in VASP, 4 runs (100 atoms): 196 to 229 s each on 16 vCPUs (AMD EPYC, Intel Xeon).", "r²SCAN optical spectrum in VASP, 4 runs (100 atoms): 391 to 748 s each on 16 vCPUs (AMD EPYC, Intel Xeon).", "r²SCAN response to a field in VASP, with no result: 4,590 s on 16 vCPUs (AMD EPYC)."]}